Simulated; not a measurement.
{"formula": "KLiReF6", "space_group": "P-31c", "property": "refractive index and optical absorption", "method": {"name": "r²SCAN by independent particles, moved to HSE06's gap, without excitons, local fields, phonons or spin–orbit coupling", "program": "dft", "known_error": "We have no test on magnets, and in our tests on 54 other crystals with direct gaps over 1.2 eV, it missed the refractive index measured below the gap by 3% on average."}, "notes": ["In a magnet one shift for all transitions is crude, and those within an ion's own shell, which colour many such crystals, are missing. If p, d or f levels of Re form a band edge, spin–orbit coupling mixes them, which can brighten a weak or forbidden transition, though not one that parity forbids.", "Spin–orbit coupling, which is left out, may change the gap and this spectrum.", "The onsets share the error of HSE06's gap. In our one test on a magnet of a 4d or 5d metal HSE06's gap was about 2 eV wider than the measured one, and in 44 magnetic insulators of 3d metals it missed by 0.7 eV on average.", "The remaining notes are on the crystal's structure and ground state.", "With spin–orbit coupling a gap in r²SCAN is usually too narrow, so it needn't be nearer the real one than the gap without.", "The magnetic orders were compared without spin–orbit coupling, which is strong on Re, and can change which is lowest.", "r²SCAN can choose the wrong magnetic order, or give one to a crystal that really has none."], "caution": "The crystal's structure or ground state is in some doubt; see the notes after the results.", "structure": {"cell": {"a": 5.279, "c": 11.569}, "sites": [["K", "2b", 0, 0, 0], ["Li", "2c", "1/3", "2/3", 0.25], ["Re", "2d", "2/3", "1/3", 0.25], ["F", "12i", 0.0113, 0.3693, 0.6566]], "relaxed_in": "r²SCAN", "starting_structure": "a calculated one from the Alexandria database"}, "values": {"refractive_index_at_long_wavelengths": 1.46, "electronic_permittivity": 2.13, "refractive_index_at_589_nm": 1.47, "refractive_index_at_589_nm_by_polarisation": {"across c": 1.47, "along c": 1.46}, "birefringence_at_long_wavelengths": 0.013, "birefringence_at_589_nm": 0.013, "abbe_number": 71, "onset_of_direct_absorption_at_1_per_μm_eV": 7.93, "onset_above_band_gap_eV": 3.74, "onset_of_direct_absorption_at_10_per_μm_eV": 8.01, "direct_absorption_at_589_nm_per_μm": 0, "efficiency_of_an_ideal_solar_cell_0.5_μm_thick_by_direct_absorption_percent": 0.0}, "ground_state": {"method": "r²SCAN", "program": "dft", "energy_above_hull_meV_per_atom": 20, "magnetic_order": "ferromagnetic", "kind_of_order_is_decided_in_this_method": false}, "notes_on_the_results": {"notes": ["Every transition is moved up by 1.30 eV, which makes the least direct gap 5.57 eV, as in HSE06. The band gap in HSE06 is 4.19 eV, and without a phonon or the flip of a spin nothing is absorbed between the two.", "The transition across r²SCAN's least direct gap, at Γ, is weak: its Kane energy 2|p|²/m is 0.02 eV, as a mean over polarisations (0.03 across c and 0.00 along c). That is summed over the 2 transitions within about 0.03 eV of the lowest. The first transition at that point whose mean Kane energy is 1 eV or more lies 2.65 eV higher.", "Direct absorption that is under 1 per μm, but can still matter in a thick piece, begins at the least direct gap of 5.57 eV.", "The polarisations' onsets lie close together: their spread, from where one reaches 1 per μm to where all do, is 0.01 eV.", "Up to 13 eV, the mean ε₂, smoothed by 0.1 eV, has peaks of 3.8 at 8.5 eV, 2.7 at 10.6 eV and 3.4 at 11.4 eV.", "The remaining notes are on the crystal's structure and ground state.", "The magnetic order is undecided, since the lowest states are too close to rank with confidence.", "Without a U, the gap in r²SCAN of a compound with moments on an open d shell can be several times too narrow."]}, "run_times": {"this_property": ["HSE06 single point (18 atoms, 32 k-points, spin-polarised): 42 s on 16 vCPUs (Intel Xeon).", "r²SCAN single point with independent-particle optics (18 atoms, 196 k-points, 140 bands, k·p interpolation between the k-points, spin-polarised): 52 s on 16 vCPUs (Intel Xeon).", "r²SCAN single point with independent-particle optics (18 atoms, 196 k-points, 1 k-point for the optics, 43 empty bands, spin-polarised): 27 s on 16 vCPUs (Intel Xeon).", "Together these used 32 vCPU-minutes."]}}